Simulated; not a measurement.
{"formula": "Cs2Rb3TlBr6", "space_group": "C2/m", "property": "effective masses", "method": {"name": "r²SCAN+rVV10 without spin–orbit coupling or phonons, as the bare bands' conductivity masses, averaged over each edge's carriers at 300 K", "program": "The DFT code and BoltzTraP2 26.3.1"}, "notes": ["A carrier's mass is the harmonic mean over directions.", "The distance to the next band is the least at one k-point, among the states within 0.1 eV of the edge.", "Spin–orbit coupling on its heavy atoms can change the masses markedly.", "Coordinates of k are in the reciprocal axes of the conventional cell.", "The remaining notes are on the crystal's structure and ground state.", "Without spin–orbit coupling, the gap in r²SCAN+rVV10 of a halide of Tl or Pb is typically about 10% too narrow.", "With spin–orbit coupling a gap in r²SCAN+rVV10 is usually too narrow, so it needn't be nearer the real one than the gap without."], "caution": "Some of these results are doubtful; see the notes after them.", "values": {"electron_mass_mₑ": 0.75, "electron_masses_by_direction_mₑ": {"along b": 0.41, "along c": 0.76, "normal to the bc plane": 4.4}, "electron_density_of_states_mass_mₑ": 0.95, "effective_density_of_conduction_states_at_300_K_per_cm3": 2.3e+19, "conduction_bottom_at": "zone-boundary point k = (0, 0, 0.5)", "distance_to_the_next_conduction_band_eV": 0.46, "hole_mass_mₑ": 6.6, "hole_masses_by_direction_mₑ": {"along b": 5.3, "at 22° from [10−1]": 5.9, "at 19° from [101]": 10}, "hole_density_of_states_mass_mₑ": 8.6, "effective_density_of_valence_states_at_300_K_per_cm3": 6.3e+20, "valence_top_at": "zone-boundary point k = (1, 0, −0.5)", "distance_to_the_next_valence_band_eV": 0.46}, "structure": {"cell": {"a": 21.387, "b": 4.888, "c": 9.837, "beta": 103.69}, "sites": [["Cs", "4i", 0.3352, 0, 0.1695], ["Rb", "2a", 0, 0, 0], ["Rb", "4i", 0.3322, 0, 0.6638], ["Tl", "2c", 0, 0, 0.5], ["Br", "4i", 0.1632, 0, 0.0936], ["Br", "4i", 0.1634, 0, 0.5704], ["Br", "4i", 0.4953, 0, 0.7405]], "relaxed_in": "r²SCAN+rVV10", "starting_structure": "a calculated one from the Alexandria database"}, "ground_state": {"method": "r²SCAN+rVV10", "program": "dft", "energy_above_hull_meV_per_atom": 30, "magnetic_order": "none"}, "notes_on_the_results": {"on_the_method": {"known_error": "We have no test on bands as narrow as its holes', whose masses depend strongly on the functional, and whose real carriers often hop as small polarons."}}, "run_times": {"this_property": ["r²SCAN+rVV10 single point with band energies, 5 runs (12 atoms, 24 k-points): from 9 s (bands at 252 k-points) to 28 s (bands at 320 k-points) on 16 vCPUs, summing to 77 s.", "BoltzTraP2, band interpolation and Boltzmann transport (12 atoms, 3 bands, 458 irreducible k-points): 3 s on 4 vCPUs (AMD EPYC).", "Together these used 21 vCPU-minutes."]}}